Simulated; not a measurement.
{"formula": "Cu(O2)F", "space_group": "Pmn2_1", "property": "band gap and magnetic moments under pressure", "method": {"name": "r²SCAN, from cells of slightly less and more volume with the shape and atoms relaxed, at 0 K", "program": "dft", "known_error": "In our tests of r²SCAN on nine mostly stiff crystals without moments, the gap's dE/d ln V was on average 1.0 eV from the measured one and its dE/dP 7 meV per GPa, though a soft crystal's error per GPa can be many times that, and those tests say nothing of a magnet's slopes."}, "notes": ["The remaining notes are on the crystal's structure and ground state.", "r²SCAN can choose the wrong magnetic order, or give one to a crystal that really has none."], "caution": "Some of these results are doubtful; see the notes after them.", "values": {"gap_slope_with_pressure_meV_per_GPa": null, "gap_slope_with_log_volume_eV": null, "least_direct_gap_slope_with_log_volume_eV": 0.58, "log_moment_slope_with_log_volume": 0.93, "hydrostatic_bulk_modulus_GPa": 91.5}, "structure": {"cell": {"a": 3.094, "b": 5.77, "c": 4.612}, "sites": [["Cu", "2a", 0, 0.206, 0], ["O", "2a", 0, 0.3977, 0.3384], ["O", "2a", 0, 0.622, 0.3078], ["F", "2a", 0, 0.9854, 0.6762]], "relaxed_in": "r²SCAN", "starting_structure": "a calculated one from the Alexandria database"}, "ground_state": {"method": "r²SCAN", "program": "dft", "energy_above_hull_meV_per_atom": 138, "band_gap_eV": 0.21, "magnetic_order": "antiferromagnetic"}, "notes_on_the_results": {"notes": ["With 1% less and more volume (steps of 0.01 in ln V), and the shape and atoms relaxed, in the same magnetic order, the pressure changes by +0.94 and −0.89 GPa, which is a bulk modulus of 91.5 GPa. Each 1% of volume changes a by 0.37%, b by 0.17% and c by 0.46%.", "The r²SCAN gap changes by −12 meV when squeezed and by +2 meV when stretched. Those make no single slope, as the bottom of the conduction bands moves to another k-point when stretched. The squeezed side alone gives a dE/d ln V of 1.22 eV and the stretched side 0.21, and neither counts as a result.", "The least direct gap changes by −6 meV when squeezed and by +6 meV when stretched, so its dE/d ln V is 0.58 eV and its dE/dP is −6.4 meV per GPa.", "The integral of the spin density's size, which is 0.31 μB per atom, changes by −0.91% when squeezed and by +0.95% when stretched, so d ln m/d ln V is 0.93.", "A slope of under 1 eV in the volume is within the method's error, so even its sign is unsure.", "The remaining notes are on the crystal's structure and ground state.", "Without a U, the gap in r²SCAN of a compound with moments on an open d shell can be several times too narrow."]}, "run_times": {"this_property": ["r²SCAN relaxation in a fixed cell, 6 runs (8 atoms, 432 k-points, spin-polarised): from 14 s (4 steps) to 47 s (1 step) on 16 vCPUs, summing to 3.0 min.", "r²SCAN single point with band energies, 3 runs (8 atoms, 432 k-points, spin-polarised): from 13 s (bands at 398 k-points) to 38 s (bands at 397 k-points) on 16 vCPUs, summing to 74 s.", "Together these used 68 vCPU-minutes."]}}